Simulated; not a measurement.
{"formula": "Y3Pd20Ge6", "space_group": "Fm-3m", "property": "electric field gradients and quadrupole couplings", "method": {"name": "r²SCAN", "program": "our DFT code", "known_error": "In our tests on 74 crystals, 83 quadrupole couplings of various elements lay typically 10% from the measured ones, and within 25% four times in five, though small ones can be far off."}, "notes": ["The gradients are for atoms at rest. Vzz is the tensor's principal value of largest size. A coupling is the size of eQVzz/h, for the isotope's tabulated quadrupole moment Q (Stone, IAEA, INDC(NDS)-0833, 2021). A site's number counts its element's sites in the structure's order."], "caution": "Some of these results are doubtful; see the notes after them.", "structure": {"cell": {"a": 12.403}, "sites": [["Y", "4a", 0, 0, 0], ["Y", "8c", 0.25, 0.25, 0.25], ["Pd", "32f", 0.3818, 0.3818, 0.3818], ["Pd", "48h", 0, 0.1738, 0.1738], ["Ge", "24e", 0.2677, 0, 0]], "relaxed_in": "r²SCAN", "starting_structure": "a calculated one from the Alexandria database"}, "values": {"sites": {"Y1": {"Vzz_1e21_V_per_m2": 0.0}, "Y2": {"Vzz_1e21_V_per_m2": 0.0}, "Pd1": {"Vzz_1e21_V_per_m2": 7.16, "asymmetry": 0.0, "isotope": "105Pd", "quadrupole_coupling_size_MHz": 114, "highest_NQR_line_MHz": 34.3}, "Pd2": {"Vzz_1e21_V_per_m2": null}, "Ge": {"Vzz_1e21_V_per_m2": 3.87, "asymmetry": 0.0, "Vzz_axis": "along ⟨100⟩", "isotope": "73Ge", "quadrupole_coupling_size_MHz": 18.4, "highest_NQR_line_MHz": 3.06}}}, "ground_state": {"method": "r²SCAN", "program": "our DFT code", "energy_above_hull_meV_per_atom": 11, "magnetic_order": "none"}, "notes_on_the_results": {"notes": ["In 10²¹ V/m², Vzz comes out as −1.72 (asymmetry 0.51) at Pd2. That isn't given as a value, since it changes much with the k-points.", "At Ge, a coarser mesh of k-points changes the gradient by 5%.", "Among the atoms of Ge, Vzz lies along 3 different directions.", "By Löwdin's projections, Ge's p orbital along the axis of Vzz holds 0.95 electrons, and the two across it 1.01 each on average. These counts move charge from anions to cations, so they compare only between sites with like neighbours, and to about 0.03 electron. In our tests an imbalance of under 0.2 electron followed the gradient poorly.", "The gradient at Pd1 is what is left of large parts that cancel. In our repeats of gradients over 0.3 × 10²¹ V/m² that passed our other checks, our DFT code's and VASP's sizes differed by over a quarter at 3 of 36 sites of Pd and 12 of 55 of Pt.", "At Pd1, a coarser mesh of k-points may change the gradient by up to a quarter, or by 0.04 × 10²¹ V/m² where it is small."]}, "run_times": {"this_property": ["Our DFT code, r²SCAN single point with electric field gradients (29 atoms, 6×6×6 k-mesh): 19 s on 16 vCPUs (Intel Xeon).", "Our DFT code, r²SCAN single point with electric field gradients (29 atoms, 5×5×5 k-mesh): 56 s on 4 vCPUs (Intel Xeon).", "Our DFT code, r²SCAN single point (29 atoms, 6×6×6 k-mesh): 31 s on 16 vCPUs (Intel Xeon).", "Together these used 17 vCPU-minutes."]}}